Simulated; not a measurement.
{"formula": "La3BiO7", "space_group": "Cmcm", "property": "surface energy and band edges", "of": {"face": "(1 1 0)", "termination": "half a plane of La2Bi2, with 3 O at 0.47 Å beneath it as cut"}, "method": {"name": "r²SCAN on a slab, with HSE06 for the band edges that are marked so", "program": "dft", "known_error": "In our tests on ten faces, ionisation energies were on average 0.4 eV off in HSE06 and 0.8 in r²SCAN, and up to 1.1 and 1.7 too low (MgO), and seven faces' affinities 0.3 and 0.4 eV off on average, and up to 0.9 and 1.2; the surface energy is untested."}, "notes": ["The cut leaves half of one plane on each side, and a face that ends in a whole plane can have very different values.", "The cut breaks 11.0 Bi–O (2.09 to 2.14 Å) and 11.0 La–O (2.40 to 2.57 Å) bonds per nm², for the two new faces together.", "The slab is bare and stoichiometric. A learned potential (PET-OMat) chose its cut and starting positions, from which r²SCAN relaxed it, with its middle held. A reconstruction may have been missed.", "The remaining notes are on the crystal's structure and ground state.", "The gap in r²SCAN is typically 20 to 30% too narrow, by our tests."], "caution": "Some of these results are doubtful; see the notes after them.", "structure": {"cell": {"a": 7.856, "b": 11.203, "c": 7.996}, "sites": [["La", "4a", 0, 0, 0], ["La", "8g", 0.2358, 0.2642, 0.25], ["Bi", "4b", 0, 0.5, 0], ["O", "4c", 0, 0.1349, 0.25], ["O", "4c", 0, 0.4314, 0.25], ["O", "4c", 0, 0.8718, 0.25], ["O", "16h", 0.198, 0.3763, 0.5275]], "relaxed_in": "r²SCAN", "starting_structure": "a calculated one from the Alexandria database", "slab": {"atoms": 66, "thickness_A": 19.3, "surface_cell": {"a": 6.84, "b": 8.0, "gamma": 90.0}}}, "values": {"surface_energy_J_per_m2": 1.12, "ionisation_energy_eV": 4.55, "electron_affinity_eV": 2.73, "ionisation_energy_hse06_eV": 5.2, "electron_affinity_hse06_eV": 2.47, "gap_at_face_eV": 1.83, "tensile_surface_stress_averaged_over_directions_N_per_m": 1.4, "outer_atoms_move_out_from_slab_middle_A": {"La": -0.25, "Bi": 0.1}}, "ground_state": {"method": "r²SCAN", "program": "dft", "energy_above_hull_meV_per_atom": 0, "magnetic_order": "none"}, "notes_on_the_results": {"notes": ["Relaxing forms new O–O bonds of 1.46 Å.", "It moves O atoms by up to 2.3 Å, so the values are of a face that has rearranged, and may no longer end as it was cut.", "The values leave out spin–orbit coupling, which takes the crystal's gap from 1.83 to 1.86 eV, and can move both band edges.", "Another cut of this face gives 0.98 J/m², as the mean of its two sides.", "Another cut of this face, which the learned potential puts about as low or lower, wasn't calculated to the end or failed a check."]}, "run_times": {"this_property": ["The learned potential PET-OMat, first guess at the structure, which DFT may not use (22 atoms): 9 s on 4 vCPUs (AMD EPYC).", "The learned potential PET-OMat, screening and relaxations of candidate slabs, 4 runs: from 2.5 min (at most 128 atoms, 1 face) to 6.9 min (at most 128 atoms, 13 faces) on 16 vCPUs, summing to 16 min.", "r²SCAN relaxation in a fixed cell, 3 runs (88 atoms, 6 k-points, cell with vacuum): from 44 s (7 steps) to 3.0 min (13 steps) on 16 vCPUs, summing to 4.5 min.", "r²SCAN single point, 5 runs: from 65 s (44 atoms, 24 k-points) to 4.4 min (88 atoms, 6 k-points, cell with vacuum) on 4 vCPUs, summing to 9.6 min.", "r²SCAN single point, 2 runs (88 atoms, cell with vacuum): 28 s (6 k-points) and 72 s (12 k-points) on 16 vCPUs.", "r²SCAN relaxation in a fixed cell, 9 runs (cell with vacuum): from 44 s (44 atoms, 9 k-points, 7 steps) to 5.8 min (132 atoms, 6 k-points, 10 steps) on 16 vCPUs, summing to 17 min.", "r²SCAN single point (132 atoms, 6 k-points, cell with vacuum): 5 s on one H100 GPU.", "r²SCAN single point, 17 runs (cell with vacuum): from 22 s (66 atoms, 9 k-points) to 3.6 min (132 atoms, 12 k-points) on 16 vCPUs, summing to 19 min.", "r²SCAN single point, 5 runs: from 20 s (22 atoms, 36 k-points) to 2.7 min (22 atoms, 616 k-points) on 4 vCPUs (Intel Xeon), summing to 5.6 min.", "r²SCAN single point with band energies, 6 runs (cell with vacuum): from 69 s (66 atoms, 9 k-points, bands at 13 k-points) to 7.1 min (132 atoms, 12 k-points, bands at 14 k-points) on 16 vCPUs (Intel Xeon), summing to 24 min.", "r²SCAN single point with band energies, 2 runs (22 atoms, bands at 1 k-point): 14 s (3×3×3 k-mesh) and 24 s (36 k-points) on 4 vCPUs (Intel Xeon).", "HSE06 single point with band energies (22 atoms, 36 k-points, bands at 1 k-point): 68 s on 16 vCPUs (Intel Xeon).", "HSE06 single point, 6 runs (cell with vacuum): from 54 s (44 atoms, 4 k-points) to 19 min (88 atoms, 6 k-points) on 16 vCPUs (Intel Xeon), summing to 33 min.", "Together these used 32 vCPU-hours and 5 s of an H100.", "These runs were for 7 cuts of its faces together."]}}